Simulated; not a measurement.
{"formula": "SiP2O7", "space_group": "P2_1/c", "property": "Seebeck coefficient against doping and temperature", "of": {"carriers": "holes"}, "method": {"name": "Boltzmann equation at a constant relaxation time, on HSE06's bands with spin–orbit coupling, as our own script fitted them to its levels and r²SCAN's", "program": "The DFT code and BoltzTraP2 26.3.1", "known_error": "In our only tests with gaps over 1 eV in r²SCAN, on three oxides and TiCoSb, whose gaps reach 2.2 eV, it fell short of all 14 measured coefficients, typically by a third."}, "notes": ["BoltzTraP2 interpolated the bands from 211 k-points that symmetry leaves distinct, and misses further points near the edges by about 1 meV.", "Each mass is that of one parabolic band with as many holes and the same conductivity or Seebeck coefficient.", "The values without an axis are for grains of all orientations side by side. In so low a symmetry the axes are the conductivity's principal ones, which are found anew at each doping and temperature.", "While one sign of carrier conducts, the coefficient depends on how the relaxation time changes with energy, and not on its length. The second set of values has scattering in proportion to the density of states, which in doped crystals missed measurements by more, nearly always falling short, and sometimes had the wrong sign.", "Doping only moves the Fermi level in the static crystal's bands, which is crude at 10²¹ per cm³. Phonon drag and polarons are left out, and whether the crystal can be so doped or so heated isn't calculated.", "The remaining notes are on the crystal's structure and ground state.", "The gap in r²SCAN is typically 20 to 30% too narrow, by our tests."], "caution": "Some of these results are doubtful; see the notes after them.", "values": {"net_doping_per_cm3": [1e+18, 1e+19, 1e+20, 1e+21], "seebeck_coefficient_microvolt_per_K": {"300 K": [646, 448, 253, 86], "600 K": [727, 529, 332, 146], "900 K": [773, 575, 377, 185]}, "seebeck_coefficient_with_scattering_by_density_of_states_microvolt_per_K": {"300 K": [604, 406, 214, 52], "600 K": [679, 481, 284, 98], "900 K": [723, 525, 327, 135]}, "seebeck_coefficient_by_axis_microvolt_per_K": {"best conducting": {"300 K": [639, 441, 246, 78], "600 K": [715, 517, 320, 133], "900 K": [758, 560, 362, 169]}, "second": {"300 K": [655, 457, 262, 92], "600 K": [737, 539, 341, 154], "900 K": [783, 584, 386, 194]}, "third": {"300 K": [669, 470, 275, 108], "600 K": [764, 565, 368, 183], "900 K": [815, 616, 419, 226]}}, "conductivity_over_relaxation_time_1e18_per_ohm_m_s": {"300 K": [0.012, 0.12, 1.2, 11], "600 K": [0.01, 0.1, 1.0, 9.5], "900 K": [0.0089, 0.089, 0.88, 8.1]}, "conductivity_over_relaxation_time_by_axis_1e18_per_ohm_m_s": {"best conducting": {"300 K": [0.022, 0.22, 2.2, 19], "600 K": [0.019, 0.19, 1.8, 16], "900 K": [0.015, 0.15, 1.5, 13]}, "second": {"300 K": [0.0095, 0.095, 0.95, 9.8], "600 K": [0.0092, 0.092, 0.92, 8.8], "900 K": [0.0082, 0.082, 0.82, 7.7]}, "third": {"300 K": [0.003, 0.03, 0.31, 3.5], "600 K": [0.0034, 0.034, 0.35, 3.7], "900 K": [0.0035, 0.035, 0.36, 3.6]}}, "fermi_level_below_the_valence_band_top_eV": {"300 K": [-0.13, -0.07, -0.01, 0.1], "600 K": [-0.32, -0.2, -0.08, 0.08], "900 K": [-0.53, -0.35, -0.17, 0.03]}, "conductivity_mass_in_electron_masses": {"300 K": [2.4, 2.4, 2.4, 2.6], "600 K": [2.7, 2.7, 2.7, 3.0], "900 K": [3.2, 3.2, 3.2, 3.5]}, "seebeck_mass_in_electron_masses": {"300 K": [3.3, 3.3, 3.2, 3.0], "600 K": [3.1, 3.1, 3.0, 2.9], "900 K": [2.9, 2.9, 2.9, 2.8]}, "highest_power_factor_over_relaxation_time_1e10_W_per_m_K2_s": {"300 K": 9.4, "600 K": 20, "900 K": 28}, "doping_at_that_power_factor_per_cm3": {"300 K": 4e+20, "600 K": 8e+20, "900 K": 1e+21}, "seebeck_coefficient_at_that_power_factor_microvolt_per_K": {"300 K": 148, "600 K": 163, "900 K": 185}, "gap_of_these_bands_eV": 7.5}, "structure": {"cell": {"a": 4.307, "b": 7.156, "c": 6.294, "beta": 103.78}, "sites": [["Si", "2a", 0, 0, 0], ["P", "4e", 0.3871, 0.1117, 0.6833], ["O", "2d", 0.5, 0, 0.5], ["O", "4e", 0.1495, 0.5107, 0.2626], ["O", "4e", 0.2359, 0.207, 0.0913], ["O", "4e", 0.3102, 0.6433, 0.639]], "relaxed_in": "r²SCAN", "starting_structure": "a calculated one from the Materials Project"}, "ground_state": {"method": "r²SCAN", "program": "dft", "energy_above_hull_meV_per_atom": 63, "magnetic_order": "none"}, "notes_on_the_results": {"notes": ["The bands are r²SCAN's, corrected by a fit to HSE06's own levels at 41 k-points. Near the edges the fit misses a point that is left out of it by about 1 meV, on average.", "The bands have a gap of 7.50 eV, against a gap of 6.30 eV in r²SCAN with spin–orbit coupling.", "Within 0.3 eV of their top, the valence bands have maxima at Γ (one valley) and at the zone-boundary point k = (0, 0.5, 0.5) (one valley, 0.21 eV lower). Here k is in the reciprocal axes of the conventional cell. Valleys with a barrier of under 15 meV between them count as one.", "The highest power factor is sought among the dopings of 10¹⁷ to 10²¹ per cm³ that give the coefficient the carriers' own sign, and leave the Fermi level within 0.5 eV of the gap. At 900 K it is still rising at one of those limits.", "The remaining notes are on the crystal's structure and ground state.", "The crystal lies 63 meV per atom above another structure of this formula, a measured one (COD 8103663) in space group P2_1/c too but with its atoms arranged differently."]}, "run_times": {"this_property": ["r²SCAN+SOC single point with band energies, 5 runs (20 atoms, 48 k-points): from 7 s (bands at 11 k-points) to 23 s (bands at 119 k-points) on 16 vCPUs (AMD EPYC), summing to 66 s.", "Gaussian-process model of a hybrid's correction to the bands, 3 runs: 1 s each on 4 vCPUs (AMD EPYC), summing to 3 s.", "HSE06+SOC single point with band energies, 2 runs (20 atoms, 24 k-points, light settings): 54 s (bands at 12 k-points) and 62 s (bands at 18 k-points) on 16 vCPUs (AMD EPYC).", "BoltzTraP2, band interpolation and Boltzmann transport (20 atoms, 9 bands, 211 irreducible k-points): 6 s on 4 vCPUs (AMD EPYC).", "BoltzTraP2, band interpolation and search for valleys (20 atoms, 9 bands, 211 irreducible k-points): 3 s on 4 vCPUs (AMD EPYC).", "Together these used 49 vCPU-minutes."]}}